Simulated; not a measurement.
{"formula": "YMn3Ge2", "space_group": "C2/m", "property": "altermagnetism and spin splitting", "method": {"name": "r²SCAN", "program": "dft", "known_error": "Its classing of a given order agreed with a second analysis for all 137 antiferromagnets in our tests, so it is as sure as the calculated order and structure."}, "notes": ["These values belong to the calculated collinear order, which may well not be the real one, and another order would have others.", "The remaining notes are on the crystal's structure and ground state.", "A non-collinear magnetic order, of which none was calculated, may be lower.", "r²SCAN can give a metal moments that are too large, or that the real one lacks, and can choose the wrong order.", "r²SCAN's large moments on Mn made several metals' volumes over 5% too large in our tests."], "structure": {"cell": {"a": 15.073, "b": 4.043, "c": 7.644, "beta": 116.05}, "sites": [["Y", "4i", 0.1462, 0, 0.0604], ["Mn", "4i", 0.0496, 0, 0.3887], ["Mn", "4i", 0.3076, 0, 0.5404], ["Mn", "4i", 0.4101, 0, 0.3425], ["Ge", "4i", 0.2016, 0, 0.7273], ["Ge", "4i", 0.4812, 0, 0.8249]], "relaxed_in": "r²SCAN", "starting_structure": "a calculated one from the Alexandria database"}, "values": {"is_altermagnet": false, "largest_spin_moment_within_a_sphere_μB": 3.55}, "ground_state": {"method": "r²SCAN", "program": "dft", "energy_above_hull_meV_per_atom": 25, "magnetic_order": "antiferromagnetic"}, "notes_on_the_results": {"notes": ["In the calculated order, spins are opposed in all of the Mn2–Mn2 pairs at 2.56 Å and in all of the Mn2–Mn3 pairs at 2.59 Å. An element's sites are numbered as they come in the structure. The real crystal's pattern can be another.", "It isn't an altermagnet, since a translation takes one spin's atoms to the other's, which makes the two spins' bands the same at every k-point. None of the orders that were searched is one."]}}